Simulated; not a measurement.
{"formula": "Ti3CBi", "space_group": "Cmcm", "property": "optical response and colour of a metal", "method": {"name": "r²SCAN", "program": "dft", "known_error": "In our tests on 21 metals, its reflectance near 633 nm missed the measured one by 4 percentage points in the median, but by 19 to 28 in copper, TiN and AuAl₂, and in an earlier test by 38 in VN."}, "notes": ["The spectrum is that of independent particles, without local fields or spin–orbit coupling. The free electrons' damping isn't calculated, but taken as 0.1 eV. The transitions between bands are smeared by 0.1 eV, and their lifetimes, which would smooth peaks and dips, are left out.", "A reflectance is a flat surface's at normal incidence, and the colour is that of its mirror reflection in daylight. They and ε are means over polarisations. The film is free-standing and has that mean ε, and the sunlight is AM1.5G. The sphere is far smaller than the wavelength, and a value for a range is a mean over photon energy.", "The lowest plasmon is taken as the first energy at which ε₁ rises through zero with an ε₂ under 2, or under 5 if that zero is sharp. The strongest peak of energy loss can lie far higher. Over 8 eV ε₁ often grazes zero, so the plasmon can be many eV wide, and another zero could have counted. Its energy hasn't been tested against measurement."], "values": {"unscreened_plasma_energy_of_free_electrons_eV": 2.97, "least_unscreened_plasma_energy_over_polarisations_eV": 1.8, "polarisation_of_plasmon_and_onset": "along a", "lowest_plasmon_eV": 16.76, "interband_onset_eV": null, "reflectance_percent": {"450 nm": 43, "550 nm": 45, "633 nm": 47, "650 nm": 47}, "permittivity_at_633_nm": {"ε1": 3.1, "ε2": 16}, "interband_ε2": {"0.5 eV": 66, "0.75 eV": 39, "1 eV": 29, "1.25 eV": 25, "1.5 eV": 21, "2 eV": 16, "3 eV": 15, "5 eV": 12}, "colour_CIELAB": {"L*": 73, "a*": 2, "b*": 2, "C*": 3}, "sunlight_absorbed_by_an_opaque_piece_percent": 48, "daylight_through_a_10_nm_film_percent": 31, "width_of_hyperbolic_range_eV": 0.0, "absorption_of_a_small_sphere_in_water_um2_per_um3": {"400 to 700 nm": 14, "700 to 1350 nm": 6.0}, "mean_interband_ε2_from_800_to_2500_nm": 34}, "structure": {"cell": {"a": 3.267, "b": 11.87, "c": 8.336}, "sites": [["Ti", "4c", 0, 0.0362, 0.25], ["Ti", "8f", 0, 0.3897, 0.0472], ["C", "4a", 0, 0, 0], ["Bi", "4c", 0, 0.742, 0.25]], "relaxed_in": "r²SCAN", "starting_structure": "a calculated one from the Open Quantum Materials Database"}, "ground_state": {"method": "r²SCAN", "program": "dft", "energy_above_hull_meV_per_atom": 0, "magnetic_order": "none"}, "notes_on_the_results": {"notes": ["The DFT code found the electrons' ground state again for the spectrum, with its own PAW datasets, at the structure that an earlier build had relaxed. The spectrum's ε₁ includes, at each photon energy, the part from the empty bands above those that are summed, and from the atoms' cores where their datasets allow that.", "The free electrons' plasma energy is 2.97 eV (4.0 along a, 1.8 along b and 2.7 along c). The plasmon is given for light polarised along a, where the crystal conducts best. That polarisation's ε₁ first rises through zero at 1.76 eV, but with an ε₂ of 16 that is too damped to count as a plasmon. The lowest zero that is sharp, or has little loss, is the plasmon at 16.76 eV.", "For light polarised along a, the ε₂ of the transitions between bands is already over 1 at 0.3 eV, the lowest energy that is looked at, so no onset is given. A clear window, in which it stays under 1 just above the plasmon, is looked for only where the plasmon lies under 5 eV.", "At 633 nm, depending on the polarisation, it reflects 49% along a, 46% along b and 46% along c, a contrast of 4 points by the unrounded values.", "The absorption of a small sphere of it in water has no strong, clear peak between 0.5 and 5 eV, but rises to 40 μm² per μm³ by 5 eV. The sphere's plasmon needs ε₁ near −3.5 and a small ε₂.", "From 0.59 eV to 1.76 eV, ε₁ is negative for one polarisation and positive for another, and that is the widest of several such stretches. But to count as hyperbolic it has to be larger in size than ε₂ in both, and no such range is 0.05 eV wide. Within that stretch it comes nearest at 0.96 eV, where ε is −13 + 30i along a, −1.4 + 31i along b and 10 + 31i along c.", "ε₁ only grazes zero at the plasmon of 16.76 eV, so a small change in ε₁ would remove that crossing. At energies just above the plasmon it stays under 0.02, and it turns negative again at 17.03 eV. Its widest positive stretch after that is from 18.34 eV to the spectrum's end, at 24.00 eV."]}, "run_times": {"this_property": ["r²SCAN single point with independent-particle optics (10 atoms, 432 k-points, 80 empty bands, k·p interpolation between 216 of the k-points): 71 s on 16 vCPUs (Intel Xeon)."]}}